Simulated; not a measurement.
{"formula": "CaNi4Ga8", "space_group": "I4/mmm", "property": "relaxed structure and formation energy", "method": {"name": "r²SCAN", "program": "dft", "known_error": "On alloys and other crystals with few anions or none in our tests, it missed measured formation enthalpies by 0.05 eV per atom and volumes by 1.5% on average. Its competing phases and elements may have used any of our builds. Put on one zero, their energies agreed within 0.13 meV per atom in nine of ten, but about one magnetic run in fifty ended in another state."}, "notes": ["A learned potential took the relaxation's first steps, and DFT finished it. No distortion of lower symmetry was looked for, except any that an order of spins or orbitals brings, so the crystal may be unstable against one.", "The hull is built from a list of measured and predicted phases of these elements, in the same method. Most of those were relaxed by a learned potential and then loosely by DFT, which in a few left the potential's cell as it was.", "In our tests the cohesive energies of 22 transition metals missed by 0.4 eV per atom on average, and a compound carries its elements' errors in proportion.", "The states at the Fermi level are averaged over about 0.1 eV.", "A label such as Ga1 counts that element's sites, in the structure's order.", "The formation energy is relative to fcc Ca, ferromagnetic fcc Ni and α-Ga.", "Our list of phases has no other structure of this formula, so none was compared."], "values": {"formation_energy_eV_per_atom": -0.393, "energy_above_hull_meV_per_atom": 73, "cohesive_energy_eV_per_atom": 3.73, "band_gap_eV": 0.0, "states_at_fermi_level_per_eV_per_atom": 0.31, "unenhanced_sommerfeld_coefficient_mJ_per_K2_per_mol_of_atoms": 0.73, "density_g_per_cm3": 7.47, "volume_Å3_per_atom": 14.23, "magnetic_order": "none", "dimensions_of_bonding": 3, "is_polar": false, "nearest_neighbours_Å": {"Ni–Ga": 2.49, "Ca–Ga": 2.91}, "neighbours": {"Ca": "12 Ga (4 at 2.91 and 8 at 3.19 Å) and 8 Ni at 3.27 Å", "Ni": "8 Ga (4 at 2.49 and 4 at 2.60 Å), 2 Ni at 2.56 Å and 2 Ca at 3.27 Å [icosahedron]", "Ga1": "4 Ni at 2.60 Å, 9 Ga (5 at 2.68 to 2.75 and 4 at 3.18 Å) and 1 Ca at 2.91 Å", "Ga2": "4 Ni at 2.49 Å, 6 Ga (4 at 2.70 and 2 at 2.75 Å) and 2 Ca at 3.19 Å [distorted icosahedron]"}, "lowest_mixture_of_other_formulas": [{"formula": "Ni2Ga3", "space_group": "P-3m1", "share_of_atoms": 0.769, "formation_energy_eV_per_atom": -0.426, "structure_is_from": "the Materials Project"}, {"formula": "CaGa2", "space_group": "P6_3/mmc", "share_of_atoms": 0.231, "formation_energy_eV_per_atom": -0.601, "structure_is_from": "the Materials Project"}], "energy_above_that_mixture_meV_per_atom": 73}, "structure": {"cell": {"a": 8.504, "c": 5.117}, "sites": [["Ca", "2a", 0, 0, 0], ["Ni", "8f", 0.25, 0.25, 0.25], ["Ga", "8i", 0.3425, 0, 0], ["Ga", "8j", 0.2754, 0.5, 0]], "relaxed_in": "r²SCAN", "before_relaxation": {"source": "a calculated one from the Alexandria database", "space_group": "I4/mmm", "cell": {"a": 8.623, "c": 5.175}, "sites": [["Ca", "2a", 0, 0, 0], ["Ni", "8f", 0.25, 0.25, 0.25], ["Ga", "8i", 0.3424, 0, 0], ["Ga", "8j", 0.2764, 0.5, 0]]}}, "notes_on_the_results": {"notes": ["The relaxed crystal is itself among the listed phases, one from Alexandria.", "No lower state came from starting with parallel or opposed spins."]}, "run_times": {"relaxation_and_ground_state": ["The learned potential PET-OMat, first guess at the structure, which DFT may not use (13 atoms): 14 s on 4 vCPUs (Intel Xeon).", "r²SCAN single point, 8 runs (13 atoms): from 11 s (160 k-points, light settings) to 25 s (160 k-points, spin-polarised, light settings) on 4 vCPUs (AMD EPYC), summing to 2.2 min.", "r²SCAN single point, 4 runs (spin-polarised, light settings): from 12 s (13 atoms, 160 k-points) to 25 s (26 atoms, 96 k-points) on 16 vCPUs (AMD EPYC), summing to 62 s.", "r²SCAN relaxation (13 atoms, 180 k-points, 5 steps): 10 s on 16 vCPUs (AMD EPYC).", "r²SCAN single point with band energies (13 atoms, 256 k-points, bands at 139 k-points): 13 s on 16 vCPUs (AMD EPYC).", "Together these used 33 vCPU-minutes."]}}